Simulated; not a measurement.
{"formula": "CsLa(CO3)2", "space_group": "C2/c", "property": "Bader charges", "method": {"name": "r²SCAN, with Bader's analysis of the density", "program": "our DFT code", "known_error": "In our tests on over 100 crystals, our DFT code's and VASP's mean charges of an element differed by 0.01 e in the median, and by about 0.3 e at most, in perchlorates, where our DFT code's match a calculation with all the electrons."}, "notes": ["A Bader charge is not an oxidation state: in a salt it's usually smaller, and in an alloy it also counts how the atoms share the space.", "Our own script averages the atoms' charges, and gives any maximum of the density on a bond between two like atoms of a non-metal or metalloid to those atoms.", "The remaining notes are on the crystal's structure and ground state.", "The gap in r²SCAN is typically 20 to 30% too narrow, by our tests."], "caution": "The crystal's structure or ground state is in some doubt; see the notes after the results.", "structure": {"cell": {"a": 9.294, "b": 9.745, "c": 7.517, "beta": 111.71}, "sites": [["Cs", "4e", 0, 0.1088, 0.25], ["La", "4e", 0, 0.604, 0.25], ["C", "8f", 0.2236, 0.3809, 0.2483], ["O", "8f", 0.0896, 0.3838, 0.1069], ["O", "8f", 0.1775, 0.2123, 0.7398], ["O", "8f", 0.2499, 0.0246, 0.6247]], "relaxed_in": "r²SCAN", "starting_structure": "a calculated one from the Alexandria database"}, "values": {"mean_charges_e": {"Cs": 0.9, "La": 2.32, "C": 2.35, "O": -1.32}, "mean_basin_volumes_Å3": {"Cs": 34.3, "La": 18.7, "C": 3.2, "O": 16.4}}, "ground_state": {"method": "r²SCAN", "program": "our DFT code", "energy_above_hull_meV_per_atom": 7, "magnetic_order": "none"}, "notes_on_the_results": {"notes": ["The remaining notes are on the crystal's structure and ground state.", "The crystal lies 7 meV per atom above another structure of this formula, one built by analogy with a form of CsPrC₂O₆, in space group P-1."]}, "run_times": {"this_property": ["Our DFT code, r²SCAN single point with Bader charges (20 atoms, 144 k-points): 14 s on 16 vCPUs (AMD EPYC)."]}}